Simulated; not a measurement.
{"formula": "Zn2MnBr6", "space_group": "Ibam", "property": "effective masses", "method": {"name": "r²SCAN+U+rVV10 without spin–orbit coupling or phonons, as the bare bands' conductivity masses, averaged over each edge's carriers at 300 K", "program": "The DFT code and BoltzTraP2 26.3.1"}, "notes": ["A carrier's mass is the harmonic mean over directions.", "The distance to the next band is the least at one k-point, among the states within 0.1 eV of the edge.", "The moments are held in their order, which a real crystal may have lost at 300 K. Another order, even of nearly the same energy, can halve or double a heavy mass.", "These masses can depend strongly on the U, and with the same U two codes differed by a quarter in one of our tests. Real carriers in such a crystal may hop as small polarons, which are left out.", "The remaining notes are on the crystal's structure and ground state.", "In our tests on five chlorides and bromides, the gap in r²SCAN with a U was up to 1.5 eV too narrow.", "r²SCAN+U+rVV10 can choose the wrong magnetic order, or give one to a crystal that really has none."], "caution": "Some of these results are doubtful; see the notes after them.", "structure": {"cell": {"a": 6.441, "b": 13.471, "c": 12.701}, "sites": [["Zn", "8j", 0.1168, 0.1787, 0], ["Mn", "4a", 0, 0, 0.25], ["Br", "8j", 0.247, 0.3485, 0], ["Br", "16k", 0.2366, 0.3922, 0.3428]], "relaxed_in": "r²SCAN+U+rVV10 (U = 1.7 eV on Mn)", "starting_structure": "a calculated one from the Alexandria database"}, "values": {"electron_mass_mₑ": 0.4, "electron_masses_by_direction_mₑ": {"along a": 0.37, "along c": 0.39, "along b": 0.44}, "electron_density_of_states_mass_mₑ": 0.39, "effective_density_of_conduction_states_at_300_K_per_cm3": 6.1e+18, "conduction_bottom_at": "Γ", "distance_to_the_next_conduction_band_of_its_spin_eV": 0.54, "hole_mass_mₑ": 4.4, "hole_masses_by_direction_mₑ": {"along c": 3.1, "along b": 4.7, "along a": 7.4}, "hole_density_of_states_mass_mₑ": 3.6, "effective_density_of_valence_states_at_300_K_per_cm3": 1.7e+20, "valence_top_at": "Γ", "distance_to_the_next_valence_band_of_its_spin_eV": 0.02}, "ground_state": {"method": "r²SCAN+U+rVV10", "program": "dft", "energy_above_hull_meV_per_atom": 50, "magnetic_order": "antiferromagnetic"}, "notes_on_the_results": {"notes": ["The remaining notes are on the crystal's structure and ground state.", "The crystal's relaxation moved far from the starting structure.", "The crystal's relaxation began in space group C2/c with 18 atoms in the primitive cell, and ended within 0.03 Å of the higher symmetry of space group Ibam."], "on_the_method": {"known_error": "We have no test on magnets or on bands as narrow as its holes', whose masses depend strongly on the functional and the U, and whose real carriers often hop as small polarons."}}, "run_times": {"this_property": ["r²SCAN+U+rVV10 single point with band energies, 6 runs (18 atoms, 80 k-points, spin-polarised): from 41 s (bands at 32 k-points) to 3.8 min (bands at 320 k-points) on 16 vCPUs (Intel Xeon), summing to 13 min.", "BoltzTraP2, band interpolation and Boltzmann transport (18 atoms, 14 bands, 403 irreducible k-points): 12 s on 4 vCPUs (Intel Xeon).", "Together these used 3.5 vCPU-hours."]}}